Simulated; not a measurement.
{"formula": "La4GaTeSe2", "space_group": "P2/m", "property": "orbital make-up of the electronic states", "method": {"name": "r²SCAN+rVV10, with Löwdin's projections of the states", "program": "our DFT code", "known_error": "In our tests on 61 crystals, our DFT code and VASP agreed within 0.05 eV on a centre and 1 point on a share nine times in ten, but another choice of orbitals often changes a share by 10 to 60% of itself, and typically moves a centre by 0.1 eV, or by 0.3 for an early metal's d and 0.7 for a metal's p."}, "notes": ["Our DFT code projects the states on free atoms' orbitals, made orthogonal by Löwdin's method, and our own script averages over energy, so counts and shares are approximate.", "A shell's centre is the mean energy of the middle 80% of its filled states, over all its element's atoms, and its marks are the means around their 10% and 90% points. Its count includes its share of the bonds, so a formally empty shell has one too.", "Energies are from the Fermi level, and states are counted down to −12 eV, or −17 for La 5d, Ga 4s, Ga 4p, Te 5s, Te 5p and Se 4p. A shell may have gaps between its marks, so its centre is a mean and needn't be a level. Weight in a distant band can pull a mark far out, and the centre too.", "Densities of states are of both spins, and are converged to about 5%, except beside narrow peaks and in dips. Those at the Fermi level are averaged over about 0.1 eV, so beside a steep edge they take in its tail.", "The rest of the states lies in shells that aren't named, such as most elements' outer s, or in no orbital, as between the atoms. Most metals' empty p shells aren't projected on, so their neighbours' counts and shares take in part of that weight.", "The d shell of La is wide enough to take in part of the neighbours' states, so its weight in the filled states and at the Fermi level can be too high.", "The f shell of La is empty in the free atom, so its count is mixed in from other states, and its weight in the filled states and at the Fermi level depends much on the projection.", "These states are calculated without spin–orbit coupling, which would split Se 4p and Te 5p."], "values": {"filled_shells": {"La 5d": {"electrons_per_atom": 2.1, "centre_eV": -2.63, "lower_mark_eV": null, "upper_mark_eV": -0.4}, "La 4f": {"electrons_per_atom": 0.2, "centre_eV": -2.11, "lower_mark_eV": -4.4, "upper_mark_eV": -0.2}, "Ga 4s": {"electrons_per_atom": 1.2, "centre_eV": -5.54, "lower_mark_eV": -5.9, "upper_mark_eV": -4.2}, "Ga 4p": {"electrons_per_atom": 2.2, "centre_eV": -0.82, "lower_mark_eV": -1.8, "upper_mark_eV": -0.4}, "Te 5s": {"electrons_per_atom": 1.5, "centre_eV": -11.99, "lower_mark_eV": -12.1, "upper_mark_eV": -11.9}, "Te 5p": {"electrons_per_atom": 4.3, "centre_eV": -3.71, "lower_mark_eV": -4.7, "upper_mark_eV": -3.2}, "Se 4p": {"electrons_per_atom": 4.5, "centre_eV": -4.15, "lower_mark_eV": -4.8, "upper_mark_eV": -3.5}}, "states_at_the_fermi_level_per_eV_per_atom": 0.56, "mean_states_per_eV_per_atom_in_ranges_from_the_fermi_level": {"−1.5 to 0 eV": 0.58, "−0.3 to 0 eV": 0.38, "0 to 0.3 eV": 0.54, "0 to 1.5 eV": 0.91}, "shares_at_the_fermi_level_percent": {"La 5d": 63, "Ga 4p": 16, "La 4f": 12, "Se 4p": 3, "Te 5p": 1, "the rest": 4}, "states_at_the_fermi_level_per_eV_per_atom_of_its_element": {"La 5d": 0.7, "La 4f": 0.13, "Ga 4s": 0.003, "Ga 4p": 0.72, "Te 5s": 0.002, "Te 5p": 0.064, "Se 4p": 0.071}}, "structure": {"cell": {"a": 7.641, "b": 4.343, "c": 7.744, "beta": 108.77}, "sites": [["La", "2m", 0.2577, 0, 0.7658], ["La", "2n", 0.2526, 0.5, 0.243], ["Ga", "1a", 0, 0, 0], ["Te", "1f", 0, 0.5, 0.5], ["Se", "1e", 0.5, 0.5, 0], ["Se", "1g", 0.5, 0, 0.5]], "relaxed_in": "r²SCAN+rVV10", "starting_structure": "a calculated one from the Alexandria database"}, "ground_state": {"method": "r²SCAN+rVV10", "program": "our DFT code", "energy_above_hull_meV_per_atom": 50, "magnetic_order": "none"}, "notes_on_the_results": {"notes": ["Part of La 5d lies far down, among the s bands, which pull its lower mark down to −7.6 eV, so that isn't given as a value.", "Within 1.5 eV of the Fermi level the density of states, per eV and atom and averaged over about 0.1 eV, is highest (2.70) at the upper end of that range. Unaveraged, it is under 0.002, as in a gap or a very light band, from about −2.69 to −1.34 eV."]}, "run_times": {"this_property": ["Our DFT code, r²SCAN+rVV10 single point with density of states (8 atoms, 200 k-points, 1,215-point k-mesh for the density of states): 41 s on 16 vCPUs (AMD EPYC)."]}}